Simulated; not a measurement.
{"formula": "Zr3Co2CuAl3", "space_group": "P-62m", "property": "optical response and colour of a metal", "method": {"name": "r²SCAN", "program": "our DFT code", "known_error": "In our tests on 21 metals, its reflectance near 633 nm missed the measured one by 4 percentage points in the median, but by 19 to 28 in copper, TiN and AuAl₂, and in an earlier test by 38 in VN."}, "notes": ["The spectrum is that of independent particles, without local fields or spin–orbit coupling. The free electrons' damping isn't calculated, but taken as 0.1 eV. The transitions between bands are smeared by 0.1 eV, and their lifetimes, which would smooth peaks and dips, are left out.", "A reflectance is a flat surface's at normal incidence, and the colour is that of its mirror reflection in daylight. They and ε are means over polarisations. The film is free-standing and has that mean ε, and the sunlight is AM1.5G. The sphere is far smaller than the wavelength, and a value for a range is a mean over photon energy.", "The lowest plasmon is taken as the first energy at which ε₁ rises through zero with an ε₂ under 2, or under 5 if that zero is sharp. The strongest peak of energy loss can lie far higher. Over 8 eV ε₁ often grazes zero, so the plasmon can be many eV wide, and another zero could have counted. Its energy hasn't been tested against measurement.", "The remaining notes are on the crystal's structure and ground state.", "r²SCAN can give a metal moments that are too large, or that the real one lacks, and can choose the wrong order."], "caution": "Some of these results are doubtful; see the notes after them.", "values": {"unscreened_plasma_energy_of_free_electrons_eV": 2.33, "least_unscreened_plasma_energy_over_polarisations_eV": 1.11, "polarisation_of_plasmon_and_onset": "along c", "lowest_plasmon_eV": 16.53, "interband_onset_eV": null, "reflectance_percent": {"450 nm": 55, "550 nm": 59, "633 nm": 59, "650 nm": 58}, "permittivity_at_633_nm": {"ε1": 4.5, "ε2": 31}, "interband_ε2": {"0.5 eV": 22, "0.75 eV": 32, "1 eV": 44, "1.25 eV": 34, "1.5 eV": 39, "2 eV": 31, "3 eV": 16, "5 eV": 9.8}, "colour_CIELAB": {"L*": 81, "a*": 0, "b*": 3, "C*": 3}, "sunlight_absorbed_by_an_opaque_piece_percent": 42, "daylight_through_a_10_nm_film_percent": 16, "width_of_hyperbolic_range_eV": 0.08, "absorption_of_a_small_sphere_in_water_um2_per_um3": {"400 to 700 nm": 12, "700 to 1350 nm": 3.1}, "mean_interband_ε2_from_800_to_2500_nm": 35}, "structure": {"cell": {"a": 7.062, "c": 3.348}, "sites": [["Zr", "3f", 0.4072, 0, 0], ["Co", "2d", "1/3", "2/3", 0.5], ["Cu", "1a", 0, 0, 0], ["Al", "3g", 0.7426, 0, 0.5]], "relaxed_in": "r²SCAN", "starting_structure": "a calculated one from the Open Quantum Materials Database"}, "ground_state": {"method": "r²SCAN", "program": "our DFT code", "energy_above_hull_meV_per_atom": 0, "magnetic_order": "antiferromagnetic"}, "repeats": [{"of": "a metal's optical spectrum", "report": ["Where the record gives no value, any figure that this repeat has for it isn't a value either.", "Optical spectrum by independent particles, in VASP with r²SCAN, on the structure that r²SCAN relaxed in our DFT code, without local fields or spin–orbit coupling. It takes from our DFT code what the highest bands add to ε₁. The free electrons' damping isn't calculated, but taken as 0.1 eV. VASP smears the transitions by 0.25 eV, against 0.1 in our DFT code, so more of the lowest ones' absorption can show at 0.5 eV.", "The free electrons' plasma energy is 2.48 eV (1.2 across c and 4.0 along c). The plasmon is given for light polarised along c, where the crystal conducts best. That polarisation's ε₁ first rises through zero at 0.61 eV, but with an ε₂ of 33 that is too damped to count as a plasmon. The lowest zero that is sharp, or has little loss, is the plasmon at 16.53 eV.", "The transitions between bands give a mean ε₂ of 25 at 0.5 eV, 37 at 1 eV, 30 at 2 eV, 17 at 3 eV and 9.5 at 5 eV. Up to 8 eV, it has a peak of 37 at 1.1 eV. For light polarised along c, their ε₂ is already over 1 at 0.3 eV, the lowest energy that is looked at, so no onset is given. A clear window, in which it stays under 1 just above the plasmon, is looked for only where the plasmon lies under 5 eV.", "At 633 nm (1.96 eV) the mean ε is 3.5 + 30i, which carries no surface plasmon at this wavelength, so that the quality −ε₁/ε₂ counts as 0, and a flat surface reflects 59%, as a mean over polarisations.", "It reflects 55% at 450 nm, 58% at 550 nm and 59% at 650 nm. In daylight that is a lightness L* of 81, with a* = 0 (red is positive and green negative) and b* = 3 (yellow is positive and blue negative), for a chroma of 3.", "An opaque piece absorbs 42% of sunlight (AM1.5G), and a free film 10 nm thick, with its ε averaged over directions, would pass 16% of daylight.", "A sphere of it in water, far smaller than the wavelength, has a cross-section for absorption, in μm² for each μm³, of 12 from 400 to 700 nm and 3.2 from 700 to 1350 nm, as means over photon energy. It has no strong, clear peak between 0.5 and 5 eV, but rises to 53 by 5 eV. The sphere's plasmon needs ε₁ near −3.5 and a small ε₂.", "From 800 to 2500 nm the transitions between bands give a mean ε₂ of 34. Within that range their ε₂ is 25 at 0.5 eV, 32 at 0.75 eV, 37 at 1 eV, 36 at 1.25 eV and 36 at 1.5 eV.", "From 0.3 eV, the lowest energy that is looked at, to 0.38 eV it is hyperbolic: ε₁ is negative for one polarisation and positive for another, and in both larger in size than ε₂. The loss matters least at 0.30 eV, where ε is 43 + 22i across c and −102 + 73i along c. Its upper end is set by the negative ε₁, and just beyond it ε is −47 + 49i along c.", "These values are from the mean of the spectra on several k-meshes, whose plasma energies are 2.4, 2.5 and 2.5 eV."]}], "notes_on_the_results": {"notes": ["The free electrons' plasma energy is 2.33 eV (1.1 across c and 3.7 along c). The plasmon is given for light polarised along c, where the crystal conducts best. That polarisation's ε₁ first rises through zero at 0.53 eV, but with an ε₂ of 29 that is too damped to count as a plasmon. The lowest zero that is sharp, or has little loss, is the plasmon at 16.53 eV.", "Up to 8 eV, the mean ε₂ of the transitions between bands has a local peak of 44 at 1.0 eV. For light polarised along c, the ε₂ of the transitions between bands is already over 1 at 0.3 eV, the lowest energy that is looked at, so no onset is given. A clear window, in which it stays under 1 just above the plasmon, is looked for only where the plasmon lies under 5 eV.", "The absorption of a small sphere of it in water has no strong, clear peak between 0.5 and 5 eV, but rises to 51 μm² per μm³ by 5 eV. The sphere's plasmon needs ε₁ near −3.5 and a small ε₂.", "From 0.3 eV, the lowest energy that is looked at, to 0.38 eV the crystal is hyperbolic: ε₁ is negative for one polarisation and positive for another, and in both larger in size than ε₂. The loss matters least at 0.30 eV, where ε is 46 + 11i across c and −87 + 59i along c. Its upper end is set by the negative ε₁, and just beyond it ε is −35 + 38i along c.", "These are the figures of the magnetic order that is given, and can change much with that order. The plasma energy and colour can be far off if the moments are false. Its free electrons move almost only along one direction. Such a metal often opens a gap by a Peierls distortion, which needs a larger cell or less symmetry than the relaxation allows."]}, "run_times": {"this_property": ["Our DFT code, r²SCAN single point with independent-particle optics (9 atoms, 735 k-points, 69 empty bands, k·p interpolation between the k-points, spin-polarised): 39 min on 16 vCPUs (AMD EPYC)."]}}